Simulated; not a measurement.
{"formula": "TiTa3C4", "space_group": "Pm-3m", "property": "Raman spectrum", "method": {"name": "harmonic modes at Γ, from force constants by perturbation theory in r²SCAN", "program": "The DFT code, with our own scripts for the modes and their symmetries", "known_error": "In our tests on 8 metals, half of 23 measured Raman lines were met within 2.1%, but three were 13 to 15% off."}, "notes": ["The k-points can move a metal's low modes far: in our tests a denser mesh raised one by half in one metal, and made a large imaginary one real in another.", "The values leave out spin–orbit coupling."], "structure": {"cell": {"a": 4.433}, "sites": [["Ti", "1a", 0, 0, 0], ["Ta", "3c", 0, 0.5, 0.5], ["C", "1b", 0.5, 0.5, 0.5], ["C", "3d", 0.5, 0, 0]], "relaxed_in": "r²SCAN", "starting_structure": "a calculated one from the Alexandria database"}, "values": {"lines_allowed_by_symmetry": 0, "strongest_line_cm-1": null, "strongest_line_percent_of_area": null, "strongest_line_efficiency_1e-9_per_cm_per_sr": 0, "total_efficiency_1e-9_per_cm_per_sr": 0, "lines": [], "optical_modes_by_where_symmetry_allows_them": {"infrared": "5T1u", "neither Raman nor infrared": "2T2u"}}, "ground_state": {"method": "r²SCAN", "program": "dft", "energy_above_hull_meV_per_atom": 1, "magnetic_order": "none"}, "notes_on_the_results": {"notes": ["There is no first-order Raman line. Weaker scattering by pairs of phonons isn't calculated.", "A separate calculation of its harmonic spectrum, by frozen waves, found no imaginary mode at its own wavevectors."]}, "run_times": {"this_property": ["r²SCAN DFPT Γ-point phonons with their ground state (8 atoms, 11×11×11 k-mesh): 3.1 min on 16 vCPUs (AMD EPYC)."]}}